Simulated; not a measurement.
{"formula": "CrV3Se6", "space_group": "P-1", "property": "plasma frequency and Fermi velocity", "method": {"name": "r²SCAN", "program": "The DFT code and BoltzTraP2 26.3.1", "known_error": "In our tests on 28 metals, its plasma frequencies missed the measured ones by 13% in the median and were mostly too high, most of all in the magnets Fe and FeSn, at 1.7 and 2.6 times the measured."}, "notes": ["BoltzTraP2 interpolated the bands from 3991 irreducible k-points. The sums over the Fermi surface are at 300 K, without spin–orbit coupling. The plasma frequency is Drude's, unscreened. All electrons are taken to have one mean free path λ, which isn't calculated. Correlations that make electrons heavier are left out.", "These are the figures of the magnetic order that is given, and can change much with that order.", "The remaining notes are on the crystal's structure and ground state.", "Without a U, r²SCAN can turn an insulating sulfide or selenide with moments into a metal, as r²SCAN did GaV₄S₈ in our tests, though most such metals had no gap in HSE06 either.", "r²SCAN can give a metal moments that are too large, or that the real one lacks, and can choose the wrong order."], "caution": "Some of these results are doubtful; see the notes after them.", "structure": {"cell": {"a": 6.299, "b": 6.202, "c": 6.96, "alpha": 89.56, "beta": 117.48, "gamma": 118.35}, "sites": [["Cr", "1a", 0, 0, 0], ["V", "1g", 0, 0.5, 0.5], ["V", "2i", 0.3534, 0.1993, 0.5287], ["Se", "2i", 0.1517, 0.9082, 0.7419], ["Se", "2i", 0.1756, 0.7656, 0.2663], ["Se", "2i", 0.5056, 0.5973, 0.7576]], "relaxed_in": "r²SCAN", "starting_structure": "a calculated one from the Alexandria database"}, "values": {"plasma_frequency_eV": 0.61, "rms_fermi_velocity_1e5_m_per_s": 1.18, "resistivity_times_mean_free_path_1e-16_ohm_m2": 174, "lowest_plasma_frequency_eV": 0.45, "highest_plasma_frequency_eV": 0.78, "resistivity_times_mean_free_path_along_best_axis_1e-16_ohm_m2": 120, "resistivity_times_mean_free_path_along_worst_axis_1e-16_ohm_m2": 276, "spin_polarisation_of_current_percent": 100}, "ground_state": {"method": "r²SCAN", "program": "dft", "energy_above_hull_meV_per_atom": 53, "magnetic_order": "ferromagnetic"}, "notes_on_the_results": {"notes": ["The plasma frequency is 0.78 eV at 26° from [111], 0.57 at 9° from [1−10] and 0.45 at 15° from [01−1], with a root mean square of 0.61.", "The resistivity times λ is 120 × 10⁻¹⁶ Ω m² at 26° from [111], 189 at 8° from [1−10] and 276 at 17° from c, with a harmonic mean of 174.", "The mean plasma frequency is 0.61 eV for the majority spin and 0.00 eV for the minority spin, which add in squares. In these sums the two spins have 0.21 and 0.00 states per eV and atom. With one relaxation time, the current's spin polarisation is 100%, in favour of the majority spin.", "In this method it has few carriers, whose number rests on a slight overlap of the bands, so these figures are only rough."]}, "run_times": {"this_property": ["r²SCAN single point with band energies, 15 runs (10 atoms, 8×8×8 k-mesh, spin-polarised): from 62 s (bands at 218 k-points) to 95 s (bands at 570 k-points) on 16 vCPUs (AMD EPYC), summing to 19 min.", "BoltzTraP2, band interpolation and Boltzmann transport, 3 runs (10 atoms, 11 bands): from 3 s (218 irreducible k-points) to 10 s (1,463 irreducible k-points) on 4 vCPUs (AMD EPYC), summing to 17 s.", "BoltzTraP2, band interpolation and Boltzmann transport (10 atoms, 11 bands, 3,991 irreducible k-points): 34 s on 32 vCPUs (Intel Xeon).", "Together these used 5.4 vCPU-hours."]}}